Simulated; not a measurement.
{"formula": "In2GaAs3", "space_group": "I-4m2", "property": "surface energy and band edges", "of": {"face": "(1 0 1)", "terminations": ["As, with In at 0.36 Å and As at 1.43 Å beneath it as cut", "In, with As at 0.36 Å and Ga at 1.38 Å beneath it as cut"]}, "method": {"name": "r²SCAN+rVV10 on a slab", "program": "dft"}, "notes": ["The cut breaks 5.2 In–As (2.61 to 2.62 Å) and 2.6 Ga–As (2.49 Å) bonds per nm², for the two new faces together.", "The slab's two sides differ, so its energy and stress are their means, and any pair of numbers is in the order of the terminations.", "The slab is bare and stoichiometric. A learned potential (PET-OMat) chose its cut."], "caution": "Some of these results are doubtful; see the notes after them.", "values": {"mean_surface_energy_J_per_m2": null, "ionisation_energy_eV": null, "electron_affinity_eV": null}, "structure": {"cell": {"a": 4.19, "c": 17.892}, "sites": [["In", "4e", 0, 0, 0.3373], ["Ga", "2a", 0, 0, 0], ["As", "2c", 0, 0.5, 0.25], ["As", "4f", 0, 0.5, 0.5748]], "relaxed_in": "r²SCAN+rVV10", "starting_structure": "a calculated one from the Materials Project", "slab": {"atoms": 36, "thickness_A": 24.5, "surface_cell": {"a": 4.19, "b": 9.42, "gamma": 102.8}}}, "ground_state": {"method": "r²SCAN+rVV10", "program": "dft", "energy_above_hull_meV_per_atom": 21, "magnetic_order": "none"}, "notes_on_the_results": {"notes": ["As cut, the slab seems to have an electric field inside, from a polar cut or from charge that passes between its sides, and it wasn't relaxed. Another termination of this face needn't have one. Such a field tilts a slab's levels, and makes its energy depend on its thickness. So its figures are unreliable, and none is given as a value.", "The remaining notes are on the crystal's structure and ground state.", "In r²SCAN+rVV10, a gap as narrow as this crystal's is often half the real one, or less."], "on_the_method": {"known_error": "None applies, since it gives no value."}}, "run_times": {"this_property": ["The learned potential PET-OMat, first guess at the structure, which DFT may not use (6 atoms): 8 s on 4 vCPUs (AMD EPYC).", "The learned potential PET-OMat, screening and relaxations of candidate slabs, 4 runs (at most 128 atoms): from 27 s (1 face) to 4.8 min (13 faces) on 16 vCPUs (AMD EPYC), summing to 6.8 min.", "r²SCAN+rVV10 relaxation in a fixed cell, 6 runs (cell with vacuum): from 23 s (24 atoms, 16 k-points, 5 steps) to 96 s (48 atoms, 12 k-points, 5 steps) on 16 vCPUs (AMD EPYC), summing to 5.3 min.", "r²SCAN+rVV10 single point, 10 runs (cell with vacuum): from 21 s (30 atoms, 6 k-points) to 2.7 min (36 atoms, 78 k-points) on 16 vCPUs (AMD EPYC), summing to 11 min.", "r²SCAN+rVV10 single point, 8 runs: from 26 s (12 atoms, 100 k-points) to 1.9 min (6 atoms, 1,248 k-points) on 4 vCPUs (AMD EPYC), summing to 5.5 min.", "r²SCAN+rVV10 single point with band energies, 3 runs (cell with vacuum): from 56 s (36 atoms, 25 k-points, bands at 28 k-points) to 2.7 min (48 atoms, 14 k-points, bands at 21 k-points) on 16 vCPUs (AMD EPYC), summing to 6.4 min.", "r²SCAN+rVV10 single point with band energies (6 atoms, 147 k-points, bands at 1 k-point): 11 s on 4 vCPUs (AMD EPYC).", "HSE06 single point (6 atoms, 147 k-points): 13 s on 16 vCPUs (AMD EPYC).", "HSE06 single point with band energies (6 atoms, 147 k-points, bands at 3 k-points): 47 s on 16 vCPUs (Intel Xeon).", "HSE06 single point, 3 runs (cell with vacuum): from 4.2 min (24 atoms, 9 k-points) to 32 min (30 atoms, 6 k-points) on 16 vCPUs (AMD EPYC), summing to 47 min.", "Together these used 21 vCPU-hours.", "These runs were for 5 cuts of its faces together."]}}